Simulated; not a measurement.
{"formula": "VRu2Ir", "space_group": "Amm2", "property": "Bader charges", "method": {"name": "r²SCAN, with Bader's analysis of the density", "program": "our DFT code", "known_error": "In our tests on over 100 crystals, our DFT code's and VASP's mean charges of an element differed by 0.01 e in the median, and by about 0.3 e at most, in perchlorates, where our DFT code's match a calculation with all the electrons."}, "notes": ["Sites are numbered by element in the order of the structure's list, and are given only where an element's atoms differ by 0.05 e or more.", "A Bader charge is not an oxidation state: in a salt it's usually smaller, and in an alloy it also counts how the atoms share the space.", "Our own script averages the atoms' charges, and gives any maximum of the density on a bond between two like atoms of a non-metal or metalloid to those atoms.", "Electrons between the atoms, as in an electride, count as an atom's unless the density has a maximum there.", "The values leave out spin–orbit coupling.", "The remaining notes are on the crystal's structure and ground state.", "r²SCAN can give a metal moments that are too large, or that the real one lacks, and can choose the wrong order."], "values": {"mean_charges_e": {"V": 1.24, "Ru": -0.25, "Ir": -0.74}, "charges_of_unlike_sites_e": {"Ru1": -0.2, "Ru2": -0.22, "Ru3": -0.29}, "mean_basin_volumes_Å3": {"V": 8.8, "Ru": 14.5, "Ir": 16.5}}, "structure": {"cell": {"a": 4.266, "b": 5.415, "c": 9.396}, "sites": [["V", "2a", 0, 0, 0], ["V", "2b", 0.5, 0, 0.3349], ["Ru", "2a", 0, 0, 0.498], ["Ru", "2b", 0.5, 0, 0.8365], ["Ru", "4d", 0, 0.2474, 0.2538], ["Ir", "4e", 0.5, 0.2483, 0.0826]], "relaxed_in": "r²SCAN", "starting_structure": "a calculated one from the Open Quantum Materials Database"}, "ground_state": {"method": "r²SCAN", "program": "our DFT code", "energy_above_hull_meV_per_atom": 28, "magnetic_order": "ferromagnetic"}, "notes_on_the_results": {"notes": ["The remaining notes are on the crystal's structure and ground state.", "Another structure of this formula, one from OQMD in space group P1, lies 21 meV per atom below the crystal."]}, "run_times": {"this_property": ["Our DFT code, r²SCAN single point with Bader charges (8 atoms, 864 k-points, spin-polarised): 1.9 min on 16 vCPUs (Intel Xeon)."]}}